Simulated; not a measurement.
{"formula": "InAs", "space_group": "F-43m", "property": "a dopant's or impurity's charge states, levels and formation energy", "of": {"defect": "interstitial Li"}, "series": ["Guests between the atoms in InAs (F-43m)", "Li between the atoms in different crystals"], "results": {"r²SCAN+rVV10": {"method": {"name": "r²SCAN+rVV10 supercell at one k-point, searched from several starting structures in PBEsol, corrected for its size, and set against HSE06's band edges, with the energies of the states that are stable or nearly so from a larger supercell of 128 atoms at four k-points", "program": "VASP 6.6.1 for the supercells and the alignment of the band edges, and our DFT code for the host's permittivities, gap in HSE06 and competing phases, with our own scripts for the search, the relaxations and the size correction", "known_error": "As it's run here, against 10 measured levels of interstitials (all in Si or Ge), this method was 0.08 eV off on average, or 7% of the gap (18% at worst), where guessing mid-gap is 27% off. Any that it didn't find in the gap (2) count as at its edge. That passed our mark. For impurities of all sorts it missed our pass mark in Ge, since it lacked over a fifth of the levels and it often mistook the change from one guest to another: 29 levels were 24% of the gap off on average, and mostly too high. The tests of the method as it's run here weren't blind: the calculation, and our rules for which values count, were refined after results on those cases had been seen, though nothing was fitted to them. Formation energies were checked only for 8 interstitial 3d metals in Si, and were 0.43 eV (16%) from measured ones on average, and mostly too low.", "formation_energies": "They are VASP's, all lowered by 0.02 eV, which is our DFT code's difference from it on single points at a charge of +1, each with its own elements. That is because VASP's PAW files here are lighter."}, "values": {"host_band_gap_in_HSE06_eV": 0.43, "stable_charges": [1, 0], "transition_levels": [{"charges": "+1/0", "rests_on": "a hydrogen-like model with r²SCAN's band mass", "above_valence_band_eV": 0.42, "below_conduction_band_eV": 0.0, "kind": "shallow donor"}], "formation_energy_with_fermi_level_at_valence_band_top_eV": {"+1": -0.5, "0": -0.08}, "formation_energy_with_fermi_level_in_mid_gap_eV": -0.29, "growth_for_these_energies": {"favours_the_defect": "most", "chemical_potentials_from_elements_at_0_K_eV": {"Li": -0.92}, "in_equilibrium_with": ["solid LiInAs (structure by analogy)"]}}, "bader_charges": {"method": "Bader's partition of r²SCAN+rVV10's density in our DFT code, on VASP's structures and spins, in units of e. They are usually much smaller than formal charges.", "by_the_cell's_charge": {"+1": {"guest": 0.88, "nearest_neighbours": [{"element": "In", "count": 6, "mean_charge": 0.82, "in_the_perfect_crystal": 0.84}, {"element": "As", "count": 4, "mean_charge": -0.97, "in_the_perfect_crystal": -0.84}]}}}, "second_code": {"method": "Our DFT code repeated the stable states in r²SCAN+rVV10 as single points on VASP's structures and spins, with its own PAW files and its own energies of the elements. It then searched each for a lower electronic state, with the spin free and the atoms held. The structures, the band edges, any change in a larger supercell and any hydrogen-like estimate are taken from the first calculation, so those aren't checked.", "formation_energy_from_the_elements_in_mid_gap": {"VASP_eV": -1.2, "dft_eV": -1.21, "difference_as_percent": -1.4}, "search_by_charge": {"+1": "It found no state more than 0.05 eV lower."}}}, "HSE06": {"method": {"name": "HSE06 supercell at one k-point, with the atoms relaxed from where r²SCAN+rVV10 left them after a search in PBEsol, and corrected for its size, with r²SCAN+rVV10's changes of energy in a larger supercell of 128 atoms at four k-points", "program": "Our DFT code, after the semilocal runs in VASP 6.6.1, with our own scripts for the search, the relaxations and the size correction", "known_error": "As it's run here, against 9 measured levels of interstitials (all in Si or Ge), this method was 0.13 eV off on average, or 12% of the gap (28% at worst), where guessing mid-gap is 26% off. Any that it didn't find in the gap (2) count as at its edge. That missed our pass mark, since it lacked over a fifth of the levels. It gave no value for 1 more. For impurities of all sorts it missed our pass mark in Ge, since it lacked over a fifth of the levels and it often mistook the change from one guest to another: 30 levels were 24% of the gap off on average, and mostly too high. The tests of the method as it's run here weren't blind: the calculation, and our rules for which values count, were refined after results on those cases had been seen, though nothing was fitted to them."}, "values": {"host_band_gap_eV": 0.43, "stable_charges": [1, 0], "transition_levels": [{"charges": "+1/0", "rests_on": "a hydrogen-like model with r²SCAN's band mass", "above_valence_band_eV": 0.43, "below_conduction_band_eV": 0.0, "kind": "shallow donor"}]}}, "DD-RSH-CAM": {"method": {"name": "DD-RSH-CAM supercell at one k-point, with the atoms relaxed from where r²SCAN+rVV10 left them after a search in PBEsol, and corrected for its size, with r²SCAN+rVV10's changes of energy in a larger supercell of 128 atoms at four k-points", "program": "Our DFT code, after the semilocal runs in VASP 6.6.1, with our own scripts for the search, the relaxations and the size correction", "known_error": "As it's run here, against 9 measured levels of interstitials (all in Si or Ge), this method was 0.23 eV off on average, or 20% of the gap (54% at worst), and mostly too high, where guessing mid-gap is 26% off. Any that it didn't find in the gap (2) count as at its edge. That missed our pass mark, since it lacked over a fifth of the levels. It gave no value for 1 more. For impurities of all sorts it missed our pass mark in Ge, since it lacked over a fifth of the levels and it often mistook the change from one guest to another: 30 levels were 23% of the gap off on average, and mostly too high. The tests of the method as it's run here weren't blind: the calculation, and our rules for which values count, were refined after results on those cases had been seen, though nothing was fitted to them."}, "values": {"host_band_gap_eV": 0.53, "stable_charges": [1, 0], "transition_levels": [{"charges": "+1/0", "rests_on": "a hydrogen-like model with r²SCAN's band mass", "above_valence_band_eV": 0.53, "below_conduction_band_eV": 0.0, "kind": "shallow donor"}]}}}, "agreement": "The functionals r²SCAN+rVV10, HSE06 and DD-RSH-CAM agree that this defect can turn positive (a donor level), and that it is stable at a charge of +1 and 0. A level counts here however deep it is, and needn't dope the crystal. The one level that can be compared is (+1/0): r²SCAN+rVV10, HSE06 and DD-RSH-CAM make it shallow by the same hydrogen-like model, and differ by 2% of the gap. These results aren't independent: the hybrids start from r²SCAN+rVV10's structures and spins, or from each other's, and try no other charge, and r²SCAN+rVV10 takes HSE06's band edges.", "formation_energy_from_the_elements_in_mid_gap": {"about": "The guest comes from its element at 0 K, and any atom that it replaces returns to its own, so no compound limits their chemical potentials. The Fermi level is in the middle of HSE06's gap, and each method has its own lowest charge there. The elements have r²SCAN's structures and magnetic orders in each method, but for weak moments and moves worth under 0.05 eV, and any change that r²SCAN found in a larger supercell is added in each. Unless it's noted otherwise, the r²SCAN and rev-vdW-DF2 values are VASP's, shifted by our DFT code's difference from it on single points in r²SCAN. The HSE06 value comes from the same code and supercells as its levels, with no dispersion forces. The rev-vdW-DF2 value comes from single points in VASP on r²SCAN's structures and spins, at each charge within 0.5 eV of the lowest in r²SCAN. HSE06's and rev-vdW-DF2's formation energies haven't been checked against measurements.", "r²SCAN+rVV10": {"program": "VASP, shifted towards our DFT code", "charge": 1, "energy_eV": -1.21}, "HSE06": {"program": "our DFT code", "charge": 1, "energy_eV": -1.16, "by_charge_with_fermi_level_at_valence_band_top_eV": {"+1": -1.38}}, "rev-vdW-DF2": {"program": "VASP, shifted towards our DFT code", "charge": 1, "energy_eV": -1.11}, "agreement": {"on_the_sign": "they agree", "spread_eV": 0.1, "spread_as_percent_of_the_mean_size": 9}}, "explaining_quantities": {"about": "These are for the first supercell, and the charges that came out stable, except those whose energy is only an estimate. Each functional relaxes from the last one's structure, and stops once it's predicted to gain under 8 meV more (16 in r²SCAN, after its first step), so distances may be a few hundredths of an Å off its own minimum, or still the last one's. One k-point can split bonds that should be equal, by as much as 6% for a soft centre in a narrow gap, and so a splitting of that size doesn't show a real distortion. A guest's move off its site may be false too. Orbitals are Kohn–Sham ones at the supercell's one k-point, which misses the band edges, and count from that functional's own valence-band top with no correction for the cell's charge, so they aren't transition levels. The nearest atoms needn't all be bonded.", "host_band_edges_on_r²SCAN+rVV10's_structure_with_the_mean_potentials_aligned": {"r²SCAN+rVV10": {"valence_band_top_eV": 0.0, "conduction_band_bottom_eV": 0.13}, "HSE06": {"valence_band_top_eV": -0.16, "conduction_band_bottom_eV": 0.26}}, "host_static_permittivity_in_HSE06_principal_values": [14.7, 14.7, 14.7], "r²SCAN+rVV10": {"moments_and_shares": "within VASP's atomic spheres", "by_charge": {"+1": {"no_atom_moved_in_this_functional": true, "nearest_atoms_Å": {"As": [2.6, 2.61, 2.66, 2.67], "In": [3.06, 3.1, 3.1, 3.11, 3.13, 3.14]}, "largest_move_of_a_host_atom_Å": 0.08, "the_cell's_moment_μB": 0, "highest_filled_orbital": {"eV": -0.13, "percent_on_the_guest": 0}, "lowest_empty_orbital": {"eV": 1.49, "percent_on_the_guest": 0}}}}, "HSE06": {"moments_and_shares": "Hirshfeld's and Voronoi's, in our DFT code", "by_charge": {"+1": {"no_atom_moved_in_this_functional": true, "nearest_atoms_Å": {"As": [2.6, 2.61, 2.66, 2.67], "In": [3.06, 3.1, 3.1, 3.11, 3.13, 3.14]}, "largest_move_of_a_host_atom_Å": 0.08, "the_cell's_moment_μB": 0, "highest_filled_orbital": {"eV": -0.19, "percent_on_the_guest": 0}, "lowest_empty_orbital": {"eV": 1.9, "percent_on_the_guest": 1}}}}, "DD-RSH-CAM": {"moments_and_shares": "Hirshfeld's and Voronoi's, in our DFT code", "by_charge": {"+1": {"no_atom_moved_in_this_functional": true, "nearest_atoms_Å": {"As": [2.6, 2.61, 2.66, 2.67], "In": [3.06, 3.1, 3.1, 3.11, 3.13, 3.14]}, "largest_move_of_a_host_atom_Å": 0.08, "the_cell's_moment_μB": 0, "highest_filled_orbital": {"eV": -0.18, "percent_on_the_guest": 0}, "lowest_empty_orbital": {"eV": 1.98, "percent_on_the_guest": 1}}}}}, "structure": {"host": {"relaxed_in": "r²SCAN+rVV10", "relaxed_by": "our DFT code", "cell": {"a": 6.082}, "sites": [["In", "4a", 0, 0, 0], ["As", "4c", 0.25, 0.25, 0.25]], "starting_structure": "a measured one from the Crystallography Open Database"}, "defect_in_r²SCAN+rVV10": {"supercell_vectors_Å": [[9.123, 0.0, -9.123], [0.0, 9.123, -9.123], [9.123, 9.123, 0.0]], "the_16_nearest_atoms_from_the_guest_by_charge_Å": {"+1": [["As", 1.53, 1.46, -1.51], ["As", -1.53, 1.47, 1.53], ["As", -1.52, -1.57, -1.52], ["As", 1.53, -1.57, 1.53], ["In", 0.01, 3.06, 0.01], ["In", 0.01, -0.05, -3.1], ["In", -3.1, -0.05, 0.0], ["In", 0.01, -0.04, 3.11], ["In", 3.12, -0.05, 0.02], ["In", 0.01, -3.14, 0.01], ["As", -1.53, 4.52, -1.53], ["As", 1.54, 4.52, 1.54], ["As", -1.53, 1.48, -4.57], ["As", -4.58, 1.48, -1.53], ["As", 1.54, 1.48, 4.58], ["As", 4.59, 1.49, 1.55]]}}}, "notes": {"on all the methods": ["Charges from +1 to −1 were calculated, in a supercell of 54 atoms whose images lie 12.9 Å apart. There, at one mean-value k-point, away from Γ, VASP relaxed 20 defect structures with PBEsol, and then, with r²SCAN+rVV10, the best at each charge that the defect held. A relaxation stops, often at its first step in the second functional, once it is predicted to gain under 4 meV more in the first or 8 meV in the second (16 after its first step), and that gain is counted. One that runs out of steps may have up to 50 meV left. The size correction (after Kumagai and Oba) uses a static permittivity of 14.7, from our DFT code's perturbation theory with HSE06. Of the structures in PBEsol, 12 began from random places, at a charge of +1. Where PBEsol left other forms near the best there, the lowest few were relaxed in r²SCAN+rVV10 too. That stage found no clearly lower state that is counted.", "At a charge of +1, it has 4 As at 2.60 to 2.67 Å and 6 In at 3.06 to 3.14 Å.", "Only its likeliest places and some random ones were calculated, so a lower one may have been missed.", "A guest that takes a host atom's site, and leaves that atom between the others, can count as this defect too, but the search often misses such forms. The values aren't compared with those of the two as separate defects, which may cost less.", "With so narrow a gap in r²SCAN the bands are far from parabolic, so the band mass is rough, and so is a shallow level's depth.", "Only the nearest neighbours are listed, so longer bonds may be left out.", "Every value leaves out spin–orbit coupling, which in r²SCAN+rVV10 narrows the host's gap by 0.11 eV (80%).", "The host was relaxed with its symmetry kept. On a coarser k-mesh that both codes took, VASP's gap with the supercell's PAW files differs from our DFT code's in HSE06 by −0.006 eV (−1.5%), and in DD-RSH-CAM by −0.042 eV (−7.8%). The conduction-band bottom is set by our DFT code's gap, so depths below it from VASP's cells would change by as much against VASP's own.", "DD-RSH-CAM's share of exact exchange comes from the electronic permittivity in HSE06, since r²SCAN nearly closes the gap, and wasn't made self-consistent. Fitted to the screening in the random-phase approximation on r²SCAN's bands, its inverse range is 1.17 Å⁻¹.", "Spin–orbit coupling closes the host's gap in r²SCAN, or nearly does, and may invert its bands, so that gap's change may understate how far the edges move.", "The search can still miss a lower structure. In 91 settled defects of a random sample, twelve further random starting structures at each charge that they held lowered the least energy at some Fermi level by over 0.1 eV in 11, in r²SCAN's first supercell. The median of those falls was 0.4 eV (17% of the gap), and the largest 1.9 eV. Counting unstable charges too, 27 of 424 states fell by over 0.1 eV. This record's values include no such further random structures.", "To scale any error here, 0.1 eV is 23% of this crystal's gap in HSE06. The tests and other runs of ours that the methods' notes cite mostly used earlier builds of the programs."], "on r²SCAN+rVV10": ["Aligned by the mean electrostatic potential, HSE06's valence-band top lies 0.16 eV below r²SCAN+rVV10's, and its conduction-band bottom 0.14 eV above r²SCAN+rVV10's, whose gap is 0.13 eV with the supercell's settings. Unless it is said below, a deep level stays put while those edges move, so its depth changes by that edge's shift.", "With r²SCAN+rVV10, VASP also relaxed the states that are stable or nearly so in a larger supercell, of 128 atoms whose images lie 17.2 Å apart, and corrected them likewise. That changed their energies by −0.01 eV at +1. In that cell they and the perfect crystal were last relaxed with four k-points in place of one, which by itself changed their energies by up to 0.01 eV. The results include those changes, while the structures are the first cell's. Any other charge takes the change of the nearest one that was repeated. Counting from the valence-band top, the first cell alone gave (+1/0) shallow, under 0.01 eV from the conduction-band bottom by a hydrogen-like model.", "The level (+1/0) is shallow: no deeper state of its electron was found by a search that began in PBEsol, and a hydrogen-like model with a calculated band mass of 0.046 free-electron masses binds it by under 0.01 eV.", "From its element at 0 K, whatever else that would form, it costs 0.92 eV less.", "When neutral it costs about nothing, so it mixes freely with the host.", "The chemical potentials rest on energies at 0 K in r²SCAN+rVV10, by our DFT code, of the elements, the host and any competing phases, each relaxed within its symmetry and searched for lower magnetic states in small cells. Those phases were picked from lists of known and predicted crystals by earlier calculations and learned potentials' estimates, so one may have been missed. Unmeasured cells that seem to be only the host with a little of the guest weren't counted.", "The potentials depend on a compound of which our lists have no measured structure. If it isn't really so stable, the defect would usually cost less."], "on HSE06": ["Our DFT code then relaxed the perfect cell and two of the defect's structures in HSE06, on the same lattice but without dispersion forces. The perfect cell's atoms hardly moved. The valence-band top is the perfect cell's highest level, moved by HSE06's step from its k-point to the true top, and the gap of 0.4 eV is HSE06's by our DFT code.", "At each structure's end our DFT code searched for a lower electronic state, with the net spin free. The atoms were held in that search, so it can miss a state that is lower only once they have moved. For the states that count it found none more than 0.03 eV lower.", "With r²SCAN+rVV10, VASP also relaxed the states that are stable or nearly so in a larger supercell, of 128 atoms whose images lie 17.2 Å apart, and corrected them likewise. That changed their energies by −0.01 eV at +1. In that cell they and the perfect crystal were last relaxed with four k-points in place of one, which by itself changed their energies by up to 0.01 eV. HSE06 wasn't run in that cell, and its energies at those charges are given the same changes. Any other charge takes the change of the nearest one that was repeated.", "As the Fermi level rises through the gap, the defect's charge goes from +1 to 0. (+1/0) is shallow: no deeper state of its electron was found, and a hydrogen-like model with a calculated band mass of 0.046 free-electron masses binds it by under 0.01 eV. No negative state was found to be stable in the gap.", "Counting from the valence-band top, the study from r²SCAN+rVV10's energies, in the same gap, has (+1/0) shallow, under 0.01 eV from the conduction-band bottom by a hydrogen-like model.", "In HSE06 some of the charge is in a band at a charge of 0, so that state is left out.", "The defect's own relaxation in HSE06 gained 0.00 eV at +1.", "These further numbers aren't settled. A state at a charge of 0 isn't counted, since some of the charge is in a band. If it is counted, then by HSE06's own states, at +1 and 0, (+1/0) lies 1.29 eV inside the conduction band. The energy of so spread an electron depends on the cell. At its one k-point, the perfect crystal's lowest empty level lies 1.51 eV above the conduction-band bottom, and the electron gains up to 0.09 eV by exchange with itself.", "A shallow level's depth isn't the hybrid's own, since the model takes the mass and permittivity that the study in r²SCAN used."], "on DD-RSH-CAM": ["Our DFT code then relaxed the perfect cell and two of the defect's structures in DD-RSH-CAM, on the same lattice but without dispersion forces. The perfect cell's atoms hardly moved. The valence-band top is the perfect cell's highest level, moved by DD-RSH-CAM's step from its k-point to the true top, and the gap of 0.5 eV is DD-RSH-CAM's by our DFT code. DD-RSH-CAM's share of exact exchange falls from 100% at short range to 8% at long range, which is the inverse of the crystal's electronic permittivity, and is half way between at 0.4 Å.", "At each structure's end our DFT code searched for a lower electronic state, with the net spin free. The atoms were held in that search, so it can miss a state that is lower only once they have moved. For the states that count it found none more than 0.03 eV lower.", "With r²SCAN+rVV10, VASP also relaxed the states that are stable or nearly so in a larger supercell, of 128 atoms whose images lie 17.2 Å apart, and corrected them likewise. That changed their energies by −0.01 eV at +1. In that cell they and the perfect crystal were last relaxed with four k-points in place of one, which by itself changed their energies by up to 0.01 eV. DD-RSH-CAM wasn't run in that cell, and its energies at those charges are given the same changes. Any other charge takes the change of the nearest one that was repeated.", "As the Fermi level rises through the gap, the defect's charge goes from +1 to 0. (+1/0) is shallow: no deeper state of its electron was found, and a hydrogen-like model with a calculated band mass of 0.046 free-electron masses binds it by under 0.01 eV. No negative state was found to be stable in the gap.", "Counting from the valence-band top, the study from r²SCAN+rVV10's energies, in HSE06's gap of 0.4 eV, has (+1/0) shallow, under 0.01 eV from the conduction-band bottom by a hydrogen-like model.", "In DD-RSH-CAM some of the charge is in a band at a charge of 0, so that state is left out.", "The defect's own relaxation in DD-RSH-CAM gained 0.00 eV at +1.", "These further numbers aren't settled. A state at a charge of 0 isn't counted, since some of the charge is in a band. If it is counted, then by DD-RSH-CAM's own states, at +1 and 0, (+1/0) lies 1.21 eV inside the conduction band. The energy of so spread an electron depends on the cell. At its one k-point, the perfect crystal's lowest empty level lies 1.49 eV above the conduction-band bottom, and the electron gains up to 0.14 eV by exchange with itself.", "A shallow level's depth isn't the hybrid's own, since the model takes the mass and permittivity that the study in r²SCAN used."]}, "run_times": ["HSE06 single point, with a search for lower states, in our DFT code (54 atoms): 202 s on 8 vCPUs (AMD EPYC).", "HSE06 relaxation, with a search for lower states, in our DFT code (54 atoms): 110 s on 8 vCPUs (AMD EPYC).", "HSE06 band edges of the host in our DFT code (2 atoms): 5 s on 16 vCPUs (AMD EPYC).", "HSE06 relaxation, with a search for lower states, in our DFT code, 2 runs (55 atoms): 15 s each on one H200.", "DD-RSH-CAM single point, with a search for lower states, in our DFT code (54 atoms): 654 s on 8 vCPUs (Intel Xeon).", "DD-RSH-CAM relaxation, with a search for lower states, in our DFT code (54 atoms): 127 s on 8 vCPUs (AMD EPYC).", "DD-RSH-CAM band edges of the host in our DFT code (2 atoms): 8 s on 16 vCPUs (AMD EPYC).", "DD-RSH-CAM relaxation, with a search for lower states, in our DFT code, 2 runs (55 atoms): 25 to 26 s each on one H200.", "HSE06 single point of a reference in our DFT code (1 atoms): 7 s on 8 vCPUs (AMD EPYC).", "r²SCAN+rVV10 single point, with a search for lower states, in our DFT code, 2 runs (54 to 55 atoms): 39 to 123 s each on 8 vCPUs (AMD EPYC, Intel Xeon).", "r²SCAN+rVV10 single point of a reference in our DFT code (1 atoms): 3 s on 8 vCPUs (AMD EPYC)."]}